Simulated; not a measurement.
{"film": "amorphous In–Ga–Zn oxide (In:Ga:Zn = 4:1:1)", "defect": "one added H", "method": "Plane-wave PAW DFT in VASP 6.6.1, with the potentials In_d, Ga_d_GW, Zn, O and H, at 450 eV, in a periodic amorphous cell of about 72 metal atoms, made self-consistent at the one k-point (¼, ¼, ¼). Each run begins with a rough one in PBEsol, which in a charged cell gives a BRMIX warning, as it starts from neutral atoms. Every run is a single point at a structure that r²SCAN relaxed in our DFT code, in a cell that a learned potential had quenched. A defect's structure is a minimum from a search about one site. It needn't be the lowest there, nor its charge the stable one. The cell has one defect for about 100 O, and a uniform background cancels any charge. Its O are matched to the perfect film's by the least movement, which also names any vacant site, and a distance from the defect is from the nearest of that site and its H. r²SCAN and LAK are meta-GGAs, and HSE06 is a screened hybrid. A quadrupole coupling, as NMR sees it, is C_Q = eQV_zz/h, where V_zz is the largest principal value in size of the electric field gradient at the nucleus, with the atoms at rest and no spin. η is that tensor's asymmetry, from 0 to 1, and near 1 the sign of C_Q means little. Q is 2.85783 for ²H, −25.58 for ¹⁷O, 772 for ¹¹⁵In, 107 for ⁷¹Ga and 122 for ⁶⁷Zn, in mb (Pyykkö, Mol. Phys. 116, 1328, 2018), the last good to 8%. The cores are frozen, so their polarisation is left out. The atoms described are any H, any hydroxyl's O, the nearest metal to any H on metal and, where electrons are trapped, the nearby metal or pair of metals whose spheres gain most s electrons in r²SCAN. Beside an H, those must also match the metals that hold the electrons in our DFT code. If that leaves no O or no metal, the most changed one is added, which is that within 4 Å whose 1s level the defect moves most, up or down. In, Ga and Zn count as bonded to O within 2.65, 2.35 and 2.5 Å, and to H within 2.45, 2.2 and 2.25, and H to O within 1.3.", "film's_making": "The film is modelled by 7 cubic, periodic and stoichiometric cells of 174 atoms, with no surface and no hydrogen of their own. A learned potential cooled each from a melt, at 10 K/ps from 1,900 to 700 K, at no pressure. 1 more of this film's cells was dropped for beginning to crystallise. r²SCAN relaxed the cells to zero pressure, though a cube keeps a shear stress of about 1 GPa, and aged them: it put a vacancy (neutral, and +2) or a proton at each O, or a hydride beside each metal atom, relaxed, undid that and relaxed again, and kept any form that was over 0.04 eV lower with no O–O or metal–metal bond. A wider search can still find lower ones. A sputtered or ALD film isn't made so, and its structure may differ.", "known_errors": "Against PySCF's r²SCAN with all electrons in 11 small molecules, the gradients at In, Ga and Zn were on average 10 to 12% too small with the usual potentials, and 2 to 4% with semicore ones, which free the next s and p shells. With either they were about 4% too small at O, and 3% too large at H. In four cells of amorphous InGaZnO₄, semicore potentials raised In's by 10%, Ga's by 9% and Zn's by 4%. No value here is corrected for that. In five defects' cells with the usual potentials, a cutoff of 600 eV or four k-points moved an element's in r²SCAN by under 1% on average. No larger cell was tried, and no second code has repeated a film.", "lab_check": "Against seven measured couplings of Zn, Ga and O in crystalline oxides and hydroxides, r²SCAN's median miss was 20%, which misses our bar of 15%, LAK's 20% and HSE06's 18%. r²SCAN's were 20 to 26% too small at three Ga, 43% at the one Zn, and up to 17% too large at three O. With semicore potentials, which we tried afterwards, its median miss was 18%. We found none at In or H, or in a film.", "series": "Quadrupole couplings: added H atoms in amorphous In–Ga–Zn oxide (In:Ga:Zn = 4:1:1)", "cell": {"name": "cell 6, site 143", "atoms_with_no_defect": "In48 Ga12 Zn12 O102", "side_Å": 13.17, "film's_density_g/cm³": 6.37}, "charge": "−1", "hydrogen_is": "a hydroxyl", "atoms_within_4_Å_of_the_defect_or_described_below,_by_their_numbers_in_this_cell,_xyz_in_Å": "H 174: 0.00 0.00 0.00; O 91: 0.69 0.69 0.32; O 107: -0.93 -0.98 -0.45; Zn 65: -1.66 0.39 -1.76; In 24: 2.45 -0.32 0.25; In 7: 0.38 1.38 2.28; O 78: -1.71 1.08 1.86; In 30: -2.47 -0.87 1.01; O 151: 1.79 -1.96 -0.96; O 148: -1.11 2.31 -1.20; In 17: -0.13 -2.73 -1.21; O 143: -3.31 0.51 -0.49; O 168: 2.89 0.43 -1.90; O 109: 2.56 1.36 1.98; In 44: -2.60 2.37 0.41; O 171: 2.53 -1.78 1.93; O 112: -1.61 -2.04 2.63; In 27: 1.61 1.95 -2.69; O 172: 0.76 3.46 1.34; O 77: -2.10 -1.29 -2.89; O 141: 0.48 -0.04 3.90; O 105: -0.05 -3.95 0.57; In 4: -0.17 1.39 -4.70", "about_this_form": ["Its H is bonded as at charge +1, and metals nearby trap the two further electrons. Except in Ga-rich films with no In, such forms nearly always lie over their site's form at +1 in HSE06, even with the Fermi level at the conduction edge.", "The film doesn't go back once this defect is undone, so its changes include a lasting rearrangement."], "nuclei": [{"nucleus": "²H of atom 174", "is": "a hydroxyl's H", "neighbours_(and_how_many_O_each_metal_has)": "nearest O at 1.025 and 1.43 Å; its O has In at 2.04 Å (6 O), In at 2.10 Å (6 O)", "C_Q_MHz": {"r²SCAN": 0.14, "LAK": 0.134, "HSE06": 0.139}, "η": {"r²SCAN": 0.08, "LAK": 0.09, "HSE06": 0.08}}, {"nucleus": "¹⁷O of atom 91", "is": "a hydroxyl's O", "neighbours_(and_how_many_O_each_metal_has)": "In at 2.04 Å (6 O), In at 2.10 Å (6 O); H at 1.025 Å", "from_the_defect_Å": 1.02, "in_the_perfect_film": "Zn at 2.00 Å (5 O), In at 2.03 Å (5 O), In at 2.11 Å (6 O)", "moved_from_there_Å": 3.69, "in_the_perfect_film_in_r²SCAN": {"C_Q_MHz": 3.55, "η": 0.73}, "C_Q_MHz": {"r²SCAN": 3.3, "LAK": 3.16, "HSE06": 3.48}, "η": {"r²SCAN": 0.63, "LAK": 0.83, "HSE06": 0.56}}, {"nucleus": "¹¹⁵In of atom 4", "is": "a metal with a share of the trapped electrons", "neighbours": "O at 2.06, 2.15 and 2.15 Å; nearest metal In at 2.74 Å", "from_the_defect_Å": 4.9, "in_the_perfect_film": "O at 2.10, 2.11, 2.13, 2.15, 2.23 and 2.41 Å; nearest metal In at 3.16 Å", "moved_from_there_Å": 0.9, "s_electrons_gained_in_r²SCAN": 0.13, "in_the_perfect_film_in_r²SCAN": {"C_Q_MHz": 199, "η": 0.32}, "C_Q_MHz": {"r²SCAN": -344, "LAK": -348, "HSE06": -363}, "η": {"r²SCAN": 0.65, "LAK": 0.62, "HSE06": 0.65}}, {"nucleus": "¹¹⁵In of atom 27", "is": "a metal with a share of the trapped electrons", "neighbours": "O at 2.10, 2.13 and 2.14 Å; nearest metal In at 2.74 Å", "from_the_defect_Å": 3.69, "in_the_perfect_film": "O at 2.03, 2.06, 2.12, 2.28 and 2.47 Å; nearest metal In at 3.16 Å", "moved_from_there_Å": 0.47, "s_electrons_gained_in_r²SCAN": 0.12, "in_the_perfect_film_in_r²SCAN": {"C_Q_MHz": -402, "η": 0.16}, "C_Q_MHz": {"r²SCAN": -307, "LAK": -316, "HSE06": -326}, "η": {"r²SCAN": 0.74, "LAK": 0.7, "HSE06": 0.72}}], "other_atoms_within_4_Å": {"columns": "the atom (and its neighbours), its distance from the defect in Å, C_Q in MHz in the perfect film in r²SCAN, the same here in r²SCAN, LAK and HSE06, and η here in r²SCAN", "rows": ["O 107 (In2Zn, was In3Zn) 1.43 -1.54 3.91 3.69 4.06 0.59", "Zn 65 (5 O) 2.45 -12.0 18.2 18.7 18.2 0.49", "In 24 (6 O) 2.48 -353 -281 -278 -294 0.43", "In 7 (6 O, was 5 O) 2.69 -204 -162 -159 -170 0.74", "O 78 (In4) 2.75 2.24 -1.53 -1.41 -1.65 0.85", "In 30 (6 O) 2.80 141 -166 -166 -175 0.43", "O 151 (In4) 2.82 1.85 4.40 4.23 4.59 0.83", "O 148 (In3Zn) 2.83 -0.93 2.26 2.19 2.29 0.93", "In 17 (4 O, was 6 O) 2.99 -357 -325 -321 -346 0.65", "O 143 (In3Zn, was In3Zn2) 3.38 -2.26 1.99 1.75 2.19 0.67", "O 168 (In4) 3.49 -3.20 2.96 2.76 3.07 0.08", "O 109 (In4, was In3) 3.51 5.78 3.30 3.10 3.45 0.71", "In 44 (6 O) 3.54 104 71 69 75 0.86", "O 171 (In4) 3.65 -1.29 0.98 0.85 1.11 0.91", "O 112 (In2Ga) 3.69 2.08 3.12 2.90 3.28 0.45", "O 172 (In4, was In3) 3.79 4.12 -2.46 -2.22 -2.64 0.77", "O 77 (InZn3) 3.80 2.49 -2.27 -2.15 -2.31 0.54", "O 141 (In3Zn) 3.93 2.76 2.52 2.29 2.74 0.87", "O 105 (In2GaZn) 3.99 -2.80 -2.35 -2.19 -2.49 0.34"]}, "run_times": ["r²SCAN ground state, with core levels and field gradients, in VASP, 2 runs (174 to 175 atoms): 727 to 996 s each on 16 vCPUs (AMD EPYC).", "LAK ground state, with core levels and field gradients, in VASP (175 atoms): 839 s on 16 vCPUs (AMD EPYC).", "HSE06 ground state, with core levels and field gradients, in VASP (175 atoms): 2,644 s on 16 vCPUs (Intel Xeon)."]}